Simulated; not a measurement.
{"formula": "Ca5Pu3N8", "space_group": "R-3m", "property": "band gap", "method": {"name": "HSE06, without phonons or spin–orbit coupling", "program": "dft", "known_error": "We have no test on such magnets, and in our tests on four magnetic dioxides of actinides HSE06 missed the measured gap by 0.3 eV on average."}, "notes": ["The least direct gap is taken within one spin.", "HSE06 with spin–orbit coupling isn't set up here for magnets.", "Spin–orbit coupling, which is left out, splits a partly filled f shell, and may change this gap markedly.", "Coordinates of k are in the reciprocal axes of the conventional cell.", "The remaining notes are on the crystal's structure and ground state.", "A partly filled 5f shell has several states in r²SCAN, and a calculation can end in one that is up to 0.1 eV per atom above the lowest, with another gap and another ranking of the magnetic orders. In our tests, r²SCAN's volumes for metals with moments on plutonium ran from 6% too small to 10% too large.", "The ground state's moments on plutonium are the spins alone, without the orbital moments that spin–orbit coupling brings. The real moments on plutonium, and their order, may be quite different, and in many such metals they vanish.", "DFT can miss strong correlation in the 5f bands of plutonium, so the real states at the Fermi level may be quite different.", "r²SCAN can give a metal moments that are too large, or that the real one lacks, and can choose the wrong order."], "caution": "Some of these results are doubtful; see the notes after them.", "values": {"band_gap_eV": 0.54, "gap_type": "indirect", "valence_top_at": "zone-boundary point k = (0, 0.5, 1)", "conduction_bottom_at": "zone-boundary point k = (0.5, 0, 0.5)", "least_direct_gap_eV": 0.65, "least_direct_gap_at": "zone-boundary point k = (0, 0.5, 1)", "band_gap_with_spin_orbit_eV": null}, "structure": {"cell": {"a": 6.954, "c": 16.965}, "sites": [["Ca", "3a", 0, 0, 0], ["Ca", "3b", 0, 0, 0.5], ["Ca", "9d", 0.5, 0, 0.5], ["Pu", "9e", 0.5, 0, 0], ["N", "6c", 0, 0, 0.2586], ["N", "18h", 0.1555, 0.8445, 0.5946]], "relaxed_in": "r²SCAN", "starting_structure": "a calculated one from the Alexandria database"}, "ground_state": {"method": "r²SCAN", "program": "dft", "energy_above_hull_meV_per_atom": 2, "band_gap_eV": 0.0, "band_gap_with_spin_orbit_eV": 0.0, "magnetic_order": "ferromagnetic", "kind_of_order_is_decided_in_this_method": false}, "notes_on_the_results": {"notes": ["Both edges belong to the majority spin.", "HSE06's state is the lower of two that were found with the d or f orbitals filled differently, by 10 meV per atom.", "The structure was relaxed as a metal's, since r²SCAN leaves it no gap.", "The remaining notes are on the crystal's structure and ground state.", "The magnetic order is undecided, since the lowest states are too close to rank with confidence.", "The ground state's bands, in r²SCAN, touch or overlap only slightly, and that functional can close a real gap.", "Spin–orbit coupling takes the ground state's density of states at the Fermi level from 0.15 to 0.21 per eV per atom."]}, "run_times": {"this_property": ["HSE06 single point with band energies, 4 runs (16 atoms, 4×4×4 k-mesh, spin-polarised): from 10 min (bands at 4 k-points) to 14 min (bands at 7 k-points) on 16 vCPUs (AMD EPYC), summing to 47 min.", "PBEsol+U single point, 3 runs (16 atoms, 16 k-points, spin-polarised): 12 to 71 s each on 4 vCPUs (Intel Xeon), summing to 98 s.", "PBEsol+U search for the lowest filling of the orbitals (16 atoms, 16 k-points, spin-polarised, light settings): 4.6 min on 4 vCPUs (Intel Xeon).", "HSE06 single point with band energies, with its SCF unconverged, 2 runs (16 atoms, 4×4×4 k-mesh, bands at 4 k-points, spin-polarised): 1.9 to 5.7 min each on 16 vCPUs.", "Together these used 15 vCPU-hours."]}}